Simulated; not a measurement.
{"formula": "Rb3Dy2HoO6", "space_group": "C2/m", "property": "relaxed structure and formation energy", "method": {"name": "r²SCAN", "program": "our DFT code", "known_error": "On compounds of trivalent lanthanides with 4f in the core in our tests, it missed measured volumes by 1.5% and five formation enthalpies by 0.1 eV per atom on average. Its competing phases and elements may have used any of our builds. Put on one zero, their energies agreed within 0.13 meV per atom in nine of ten, but about one magnetic run in fifty ended in another state."}, "notes": ["A learned potential took the relaxation's first steps, and DFT finished it. No distortion of lower symmetry was looked for, except any that an order of spins or orbitals brings, so the crystal may be unstable against one.", "The hull is built from a list of measured and predicted phases of these elements, in the same method. Most of those were relaxed by a learned potential and then loosely by DFT, which in a few left the potential's cell as it was.", "A label such as Rb1 counts that element's sites, in the structure's order.", "The formation energy is relative to bcc Rb, hcp Dy (taken without spin, though weak 5d moments would lower that metal by about 20 meV per atom in r²SCAN with 4f frozen), hcp Ho (taken without spin, though weak 5d moments would lower that metal by about 20 meV per atom in r²SCAN with 4f frozen) and O₂ molecules.", "Our list of phases has no other structure of this formula, so none was compared.", "Dy and Ho are calculated as trivalent, with their 4f electrons held in the core, so those moments and levels are left out. Their PAW files are pslibrary's, regenerated with an added f projector that was set by agreement with VASP.", "Holding 4f in the core leaves false steps in formation energy from one lanthanide to the next. In our tests against measurement, and relative to La₂O₃, the sesquioxides in plain r²SCAN are bound too weakly by 0.4 eV for each Pr, 0.25 for Nd and 0.1 for Sm, and too strongly by up to 0.1 for Tb to Er and 0.2 for Tm. Gd's and Lu's, with 4f in the valence, are 0.15 and 0.2 too weak on that scale. The steps are smaller in alloys. The energy above the hull mostly cancels these steps. A frozen 4f shell overstates the lanthanides' contraction. In our r²SCAN tests against measured cells, insulators' volumes were typically 2% too large with Pr or Nd and 1 to 2% too small with Dy to Tm, against 0.5% too large with Y, La or Lu.", "The gap in r²SCAN is usually too narrow, but the 4f levels that are left out, above all Pr's and Tb's, can really lie inside a wide gap, and make the real one narrower still."], "values": {"formation_energy_eV_per_atom": -2.983, "energy_above_hull_meV_per_atom": 2, "band_gap_eV": 4.09, "gap_is_direct": false, "least_direct_gap_eV": 4.18, "density_g_per_cm3": 6.87, "volume_Å3_per_atom": 16.96, "magnetic_order_without_4f_moments": "none", "dimensions_of_bonding": 3, "is_polar": false, "nearest_neighbours_Å": {"Ho–O": 2.3, "Dy–O": 2.31, "Rb–O": 2.91}, "neighbours": {"Rb1": "6 O (4 at 2.91 and 2 at 2.92 Å)", "Rb2": "6 O (4 at 2.91 and 2 at 2.92 Å)", "Dy": "6 O at 2.31 Å [DyO₆ octahedron, angles 82 to 98°]", "Ho": "6 O at 2.30 Å [HoO₆ octahedron, angles 83 to 97°]", "O1": "1 Ho at 2.30 Å, 2 Dy at 2.31 Å and 3 Rb (2 at 2.91 and 1 at 2.92 Å)", "O2": "1 Ho at 2.30 Å, 2 Dy at 2.31 Å and 3 Rb (2 at 2.91 and 1 at 2.92 Å)"}, "shortest_distances_of_other_pairs_Å": {"Rb–Rb": 3.47, "Dy–Dy": 3.47, "Dy–Ho": 3.47, "Rb–Ho": 3.82, "Rb–Dy": 3.82}, "lowest_mixture_of_other_formulas": [{"formula": "RbDyO2", "space_group": "P6_3/mmc", "share_of_atoms": 0.667, "formation_energy_eV_per_atom": -2.978, "structure_is_by_analogy": true}, {"formula": "RbHoO2", "space_group": "P6_3/mmc", "share_of_atoms": 0.333, "formation_energy_eV_per_atom": -2.999, "structure_is_by_analogy": true}], "energy_above_that_mixture_meV_per_atom": 2}, "structure": {"cell": {"a": 6.011, "b": 10.411, "c": 6.807, "beta": 107.12}, "sites": [["Rb", "2a", 0, 0, 0], ["Rb", "4g", 0, 0.3334, 0], ["Dy", "4h", 0, 0.1667, 0.5], ["Ho", "2d", 0, 0.5, 0.5], ["O", "4i", 0.2267, 0, 0.6755], ["O", "8j", 0.2244, 0.3341, 0.6755]], "relaxed_in": "r²SCAN", "before_relaxation": {"source": "a calculated one from the Alexandria database", "space_group": "C2/m", "cell": {"a": 6.072, "b": 10.517, "c": 6.865, "beta": 107.15}, "sites": [["Rb", "2a", 0, 0, 0], ["Rb", "4g", 0, 0.3334, 0], ["Dy", "4h", 0, 0.1667, 0.5], ["Ho", "2d", 0, 0.5, 0.5], ["O", "4i", 0.2263, 0, 0.675], ["O", "8j", 0.2244, 0.334, 0.675]]}}, "notes_on_the_results": {"notes": ["Through its 6 O, Dy shares edges with 3 Dy and 3 Ho. Through its 6 O, Ho shares edges with 6 Dy. That count leaves out Rb.", "The RbDyO₂ in the mixture lies 2 meV per atom below a measured form, which is in space group R-3m (COD 1528048).", "The RbHoO₂ in the mixture lies 2 meV per atom below a measured form, which is in space group R-3m (COD 1528049).", "No moments survive from a start with parallel spins.", "The band gap is indirect, from Γ to the zone-boundary point k = (0, 1, 0). The least direct gap lies at a point near k = (0.5, 0.41, −0.5). Here k is in the reciprocal axes of the conventional cell."]}, "run_times": {"relaxation_and_ground_state": ["The learned potential PET-OMat, first guess at the structure, which DFT may not use (12 atoms): 13 s on 4 vCPUs (AMD EPYC).", "Our DFT code, r²SCAN single point, 2 runs (12 atoms): 17 s (48 k-points, spin-polarised) and 23 s (180 k-points) on 4 vCPUs (Intel Xeon).", "Our DFT code, r²SCAN relaxation (12 atoms, 48 k-points, 6 steps): 20 s on 4 vCPUs (Intel Xeon).", "Our DFT code, r²SCAN single point with band energies, 2 runs (12 atoms, 48 k-points): 5 s (bands at 118 k-points) and 6 s (bands at 106 k-points) on 16 vCPUs.", "Our DFT code, r²SCAN single point with band energies (12 atoms, 48 k-points, bands at 51 k-points): 33 s on 4 vCPUs (Intel Xeon).", "Together these used 10 vCPU-minutes."]}}